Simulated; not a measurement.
{"formula": "Ag3ZrF7", "space_group": "Cm", "property": "electric field gradients and quadrupole couplings", "method": {"name": "r²SCAN", "program": "dft", "known_error": "In our tests on 74 crystals, 83 quadrupole couplings of various elements lay typically 10% from the measured ones, and within 25% four times in five, though small ones can be far off."}, "notes": ["The gradients are for atoms at rest. Vzz is the tensor's principal value of largest size. A coupling is the size of eQVzz/h, for the isotope's tabulated quadrupole moment Q (Stone, IAEA, INDC(NDS)-0833, 2021). A site's number counts its element's sites in the structure's order.", "The remaining notes are on the crystal's structure and ground state.", "r²SCAN puts Cu's and Ag's filled d levels too high, so such a compound's gap is typically 1 to 2 eV too narrow, and can close."], "caution": "Some of these results are doubtful; see the notes after them.", "values": {"sites": {"Ag1": {"Vzz_1e21_V_per_m2": -6.62, "asymmetry": 0.84}, "Ag2": {"Vzz_1e21_V_per_m2": 9.78, "asymmetry": 0.13}, "Zr": {"Vzz_1e21_V_per_m2": 2.49, "asymmetry": 0.67, "Vzz_axis": "along b", "isotope": "91Zr", "quadrupole_coupling_size_MHz": 10.6, "highest_NQR_line_MHz": 2.97}, "F1": {"Vzz_1e21_V_per_m2": 6.62, "asymmetry": 0.54}, "F2": {"Vzz_1e21_V_per_m2": 3.81, "asymmetry": 0.92}, "F3": {"Vzz_1e21_V_per_m2": 4.17, "asymmetry": 0.69}, "F4": {"Vzz_1e21_V_per_m2": 3.72, "asymmetry": 0.33}, "F5": {"Vzz_1e21_V_per_m2": -4.9, "asymmetry": 0.41}}}, "structure": {"cell": {"a": 7.73, "b": 7.612, "c": 6.272, "beta": 119.99}, "sites": [["Ag", "2a", 0, 0, 0], ["Ag", "4b", 0.0103, 0.214, 0.6062], ["Zr", "2a", 0.5563, 0, 0.1073], ["F", "2a", 0.3392, 0, 0.2043], ["F", "2a", 0.6304, 0, 0.8292], ["F", "2a", 0.8697, 0, 0.2804], ["F", "4b", 0.1453, 0.2884, 0.338], ["F", "4b", 0.3651, 0.1892, 0.8626]], "relaxed_in": "r²SCAN", "starting_structure": "a calculated one from the Alexandria database"}, "ground_state": {"method": "r²SCAN", "program": "dft", "energy_above_hull_meV_per_atom": 15, "magnetic_order": "none"}, "notes_on_the_results": {"notes": ["Where the asymmetry is near 1, Vzz's sign and axis say little."]}, "run_times": {"this_property": ["r²SCAN single point with electric field gradients (11 atoms, 240 k-points): 26 s on 4 vCPUs (AMD EPYC)."]}}